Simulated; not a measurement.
{"formula": "KCu2VSe4", "space_group": "Ama2", "property": "spin–orbit splittings at the band edges", "method": {"name": "r²SCAN with spin–orbit coupling", "program": "dft", "known_error": "In our tests on 11 semiconductors with no atom heavier than tellurium, r²SCAN's split-off energies were typically 5% under the measured ones (in Carrier and Wei, arXiv:cond-mat/0403409), while its gaps are usually too narrow, and its spin splittings have had only one test against measurement (Sakano et al., arXiv:1205.3005)."}, "notes": ["The bands, and so the gap, were made self-consistent with spin–orbit coupling, with no atom moved.", "Coordinates of k are in the reciprocal axes of the conventional cell.", "The remaining notes are on the crystal's structure and ground state.", "r²SCAN puts Cu's and Ag's filled d levels too high, so such a compound's gap is typically 0.6 to 1.1 eV too narrow, and can close."], "caution": "Some of these results are doubtful; see the notes after them.", "structure": {"cell": {"a": 7.625, "b": 18.706, "c": 5.566}, "sites": [["K", "4b", 0.25, 0.1846, 0], ["Cu", "4a", 0, 0, 0.2528], ["Cu", "4b", 0.25, 0.3921, 0.2358], ["V", "4b", 0.25, 0.3921, 0.7364], ["Se", "4b", 0.25, 0.2918, 0.5017], ["Se", "4b", 0.25, 0.4951, 0.4926], ["Se", "8c", -0.0007, 0.1092, 0.4746]], "relaxed_in": "r²SCAN", "starting_structure": "a measured one from the Crystallography Open Database"}, "values": {"r²SCAN_gap_without_the_coupling_eV": 1.0, "r²SCAN_gap_with_the_coupling_eV": 1.0, "valence_top_at": "zone-boundary point k = (0, 0.5, 0.5)", "conduction_bottom_at": "Γ", "valence_spin_splitting_meV": 0, "valence_spin_splitting_coefficient_α_eV_Å": 0.12, "conduction_spin_splitting_meV": 0, "conduction_spin_splitting_coefficient_α_eV_Å": "under 0.05"}, "ground_state": {"method": "r²SCAN", "program": "dft", "energy_above_hull_meV_per_atom": 0, "magnetic_order": "none"}, "notes_on_the_results": {"notes": ["r²SCAN's gap with the coupling, 1.00 eV, is well under HSE06's with spin–orbit coupling, 1.75, which can make the spin splittings many times too large.", "Without the coupling, neither edge is a threefold level that lies clear of the other bands, so no split-off energy is given.", "Spins at the valence edge: the band's two branches lie within 1 meV of each other. Near the zone-boundary point k = (0, 0.5, 0.5) they part by 2αk, with a linear coefficient α of 0.12 eV Å along [1 0 0], 0.05 roughly along [0 0 1], and next to nothing at right angles to both. The spins mix Rashba's pattern with Dresselhaus's. Their component along any one axis makes up at most 84% of their squared length, with each direction of k weighted by its splitting squared. The points that are equivalent to it, or nearly, have other axes, and over them all the share is 70%. Rashba's pattern makes up 85% of the spins' squared length, with the same weights.", "Spins at the conduction edge: the band's two branches lie within 1 meV of each other. Near Γ they have no splitting that is linear in k, or one with a coefficient under 0.05 eV Å. The fit gives about 0.017, which is too small to be resolved here."]}, "run_times": {"this_property": ["r²SCAN+SOC single point with band energies (16 atoms, 24 k-points, with a search for the band edges over many further k-points): 1.8 min on 16 vCPUs (AMD EPYC)."]}}